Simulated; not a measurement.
{"formula": "IrSn4", "space_group": "P3_121", "property": "lattice thermal conductivity", "of": {"temperature_K": 300}, "method": {"name": "the phonons' Boltzmann equation with three-phonon, four-phonon and isotope scattering but none by electrons, and wave-like tunnelling between branches, on forces from r²SCAN", "program": "The DFT code, phono3py 4.13 and FourPhonon 1.3, with our own scripts for the force constants", "known_error": "In our test on six metals, against the lattice's part in published calculations that have the electrons' scattering, three came within 15% and three were about 2 to 4 times too high, and four carbides and nitrides that we checked for their high values were 4 to 9 times too high."}, "notes": ["The conductivity is a mean over directions, for the perfect lattice as it is at 0 K, whether or not that survives to this temperature.", "The force constants were fitted to the forces in 92 randomly displaced supercells, without the long-range forces of Born charges, which need a gap.", "In r²SCAN the crystal has no gap, or one of under 0.1 eV. Heat that electrons carry, which is most of a good metal's, is left out, and so is their scattering of phonons. In our test, InAs, InSb and black phosphorus, whose calculated gaps are under 0.1 eV, came within 13% of their measured conductivities. Cu, TiC and θ-TaN came within 15% of the lattice's part in published calculations that have that scattering, but W was 4 times as high. Al was about 2 to 3.5 times as high as published even without it. TiN, HfN, TaC and NbC, which were checked for their high values, were 4 to 9 times as high as published lattice parts.", "The strongest bonds set the cubic forces' share, which says little of a loosely held atom.", "The carriers' medians are weighted by the heat that each mode carries, and that of the free path needn't be the product of the other two. These medians follow whichever modes still carry the heat, so more scattering can raise them.", "Branches are counted from the lowest at each wavevector.", "The phonons' mesh has 567 wavevectors, and a listed mode's share of the heat is that of all its equivalent wavevectors together. The modes nearest Γ also stand for the longer waves that the mesh misses, so their shares, and those of the lowest frequencies, depend on the mesh.", "Tunnelling between branches is in the conductivity, and is left out of the shares of the heat and of the medians.", "The grains' walls are taken to scatter every phonon. The values by axis within one grain have the bulk crystal's tunnelling.", "An element's sites are numbered in the order in which the structure lists them.", "The heat capacity and the diffusivity too are the vibrations' alone.", "The supercells' electrons are smeared by 0.2 eV, which weakens any anomaly that comes from the Fermi surface.", "Wavevectors q are in the reciprocal axes of the conventional cell.", "The values leave out spin–orbit coupling.", "The remaining notes are on the crystal's structure and ground state.", "r²SCAN puts grey tin, the reference for Sn, about 0.1 eV per atom too far below white tin, the metal (against the real difference in Mehl et al., arXiv:2010.07168). So a metal's formation energy can be about 0.1 eV too high for each Sn atom, as our fit to measured intermetallics also finds, with a wide scatter. That changes its energy above the hull only where elemental Sn is a competing phase."], "caution": "Some of these results are doubtful; see the notes after them.", "structure": {"cell": {"a": 6.849, "c": 8.617}, "sites": [["Ir", "3a", 0.3117, 0, "1/3"], ["Sn", "3b", 0.0842, 0, "5/6"], ["Sn", "3b", 0.6289, 0, "5/6"], ["Sn", "6c", 0.2341, 0.4952, 0.9344]], "relaxed_in": "r²SCAN", "starting_structure": "a calculated one from the Materials Cloud three-dimensional crystals database, as copied in the data set Massive Atomic Diversity"}, "values": {"conductivity_W_per_m_K": 3.0, "conductivity_by_axis_W_per_m_K": {"a": 2.8, "b": 2.8, "c": 3.3}, "isotopically_pure_conductivity_W_per_m_K": 3.0, "conductivity_in_100_nm_grains_W_per_m_K": 1.7, "conductivity_by_axis_within_one_100_nm_grain_W_per_m_K": {"a": 1.6, "b": 1.6, "c": 1.9}, "frequency_below_which_heat_is_carried_in_100_nm_grains_cm-1": {"50%": 42, "90%": 104}, "percent_of_heat_by_the_lowest_three_branches_in_100_nm_grains": 75, "lattice_thermal_diffusivity_mm2_per_s": 1.7, "isochoric_heat_capacity_MJ_per_m3_K": 1.72, "heat_carriers": {"median_free_path_nm": 75, "median_speed_km_per_s": 2.1, "median_lifetime_ps": 27, "percent_of_heat_capacity_that_carries_half_the_heat": 0.44}, "frequency_below_which_heat_is_carried_cm-1": {"50%": 32, "90%": 74}, "percent_of_heat_by_frequency_cm-1": {"0 to 20": 20, "20 to 40": 44, "40 to 60": 23, "60 to 80": 4, "80 to 100": 3, "100 to 120": 3, "over 120": 3}, "percent_of_heat_by_branch": {"1": 30, "2": 25, "3": 31, "4": 2, "5": 1, "6": 0, "7 to 45": 11}, "modes_that_carry_the_most_heat": [{"branch": 3, "at": "q = (1/9, 0, 0)", "equivalent_wavevectors": 6, "frequency_cm-1": 24, "speed_km_per_s": 3.9, "lifetime_ps": 69, "percent_of_heat": 8.6}, {"branch": 3, "at": "q = (0, 0, 1/7)", "equivalent_wavevectors": 2, "frequency_cm-1": 23, "speed_km_per_s": 4.1, "lifetime_ps": 100, "percent_of_heat": 4.8}, {"branch": 1, "at": "q = (1/9, 0, 0)", "equivalent_wavevectors": 6, "frequency_cm-1": 13, "speed_km_per_s": 2.1, "lifetime_ps": 120, "percent_of_heat": 4.4}, {"branch": 2, "at": "q = (1/9, 0, 1/7)", "equivalent_wavevectors": 6, "frequency_cm-1": 19, "speed_km_per_s": 2.2, "lifetime_ps": 130, "percent_of_heat": 4.3}, {"branch": 1, "at": "q = (0, 1/9, 1/7)", "equivalent_wavevectors": 6, "frequency_cm-1": 19, "speed_km_per_s": 2.2, "lifetime_ps": 110, "percent_of_heat": 4.0}, {"branch": 3, "at": "q = (0, 1/9, 1/7)", "equivalent_wavevectors": 6, "frequency_cm-1": 33, "speed_km_per_s": 3.8, "lifetime_ps": 36, "percent_of_heat": 3.6}, {"branch": 2, "at": "q = (1/9, 0, 0)", "equivalent_wavevectors": 6, "frequency_cm-1": 15, "speed_km_per_s": 2.4, "lifetime_ps": 62, "percent_of_heat": 2.9}, {"branch": 3, "at": "q = (1/9, 0, 1/7)", "equivalent_wavevectors": 6, "frequency_cm-1": 35, "speed_km_per_s": 4.0, "lifetime_ps": 23, "percent_of_heat": 2.5}], "heat_capacity_weighted_anharmonic_linewidth_percent_of_frequency": 1.5, "cubic_forces_at_classical_thermal_displacements_percent_of_harmonic": 18, "four_phonon_percent_of_heat_carrying_phonons_scattering": 4, "tunnelling_percent_of_conductivity": 7}, "ground_state": {"method": "r²SCAN", "program": "dft", "energy_above_hull_meV_per_atom": 13, "magnetic_order": "none"}, "notes_on_the_results": {"notes": ["Its phonons live so long that scattering by electrons, which is left out, may well dominate. So the conductivity may be several times too high, and fall too fast with temperature.", "The conductivity would be 4% higher without four-phonon scattering, and unchanged in the relaxation-time approximation.", "Our own correction for the longest sound waves, which phono3py's mesh samples poorly, gives 16% of the conductivity.", "Tunnelling isn't calculated again for the mean values without four-phonon scattering, with one isotope of each element and in grains, but is held at 0.20 W/(m K).", "By the fitted force constants, the lowest optical mode at Γ is 64 cm⁻¹, moving the atoms mostly perpendicular to c, with 92% of its kinetic energy on Sn (55% on Sn3 and 24% on Sn2); and the lowest mode of the waves that double the cell, at A, is 38 cm⁻¹, moving the atoms mostly perpendicular to c, with 78% of its kinetic energy on Sn (44% on Sn3 and 19% on Sn1) and 22% on Ir. Under 40 cm⁻¹ the fit can be off by tens of cm⁻¹, and can hide a weak instability.", "A separate calculation of its harmonic spectrum, by frozen waves, found no imaginary mode at its own wavevectors."]}, "run_times": {"this_property": ["Drawing of randomly displaced supercells: 1 s on 4 vCPUs (AMD EPYC).", "r²SCAN single point, 96 runs: from 16 s (45 atoms, 12 k-points) to 2.1 min (75 atoms, 40 k-points) on 16 vCPUs (AMD EPYC), summing to 82 min.", "phono3py and FourPhonon, phonon Boltzmann transport with three-phonon scattering and randomly sampled four-phonon processes, after a fit of force constants to given forces (15 atoms, 567 three-phonon q-points): 4.0 min on 16 vCPUs (AMD EPYC).", "Together these used 23 vCPU-hours."]}}